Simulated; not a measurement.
{"formula": "La4RuGe", "space_group": "C2/c", "property": "plasma frequency and Fermi velocity", "method": {"name": "r²SCAN", "program": "The DFT code and BoltzTraP2 26.3.1", "known_error": "In our tests on 28 metals, its plasma frequencies missed the measured ones by 13% in the median and were mostly too high, most of all in the magnets Fe and FeSn, at 1.7 and 2.6 times the measured."}, "notes": ["BoltzTraP2 interpolated the bands from 3431 irreducible k-points. The sums over the Fermi surface are at 300 K, without spin–orbit coupling. The plasma frequency is Drude's, unscreened. All electrons are taken to have one mean free path λ, which isn't calculated. Correlations that make electrons heavier are left out.", "These are the figures of the magnetic order that is given, and can change much with that order."], "caution": "The crystal's structure or ground state is in some doubt; see the notes after the results.", "structure": {"cell": {"a": 9.106, "b": 14.188, "c": 6.461, "beta": 121.23}, "sites": [["La", "8f", 0.1205, 0.1856, 0.0816], ["La", "8f", 0.2203, 0.4371, 0.3189], ["Ru", "4e", 0, 0.0063, 0.25], ["Ge", "4e", 0, 0.6247, 0.25]], "relaxed_in": "r²SCAN", "starting_structure": "a calculated one from the Alexandria database"}, "values": {"plasma_frequency_eV": 2.08, "rms_fermi_velocity_1e5_m_per_s": 2.64, "resistivity_times_mean_free_path_1e-16_ohm_m2": 32.2, "lowest_plasma_frequency_eV": 1.66, "highest_plasma_frequency_eV": 2.48, "resistivity_times_mean_free_path_along_best_axis_1e-16_ohm_m2": 23.5, "resistivity_times_mean_free_path_along_worst_axis_1e-16_ohm_m2": 47.0, "spin_polarisation_of_current_percent": 13}, "ground_state": {"method": "r²SCAN", "program": "dft", "energy_above_hull_meV_per_atom": 73, "magnetic_order": "ferromagnetic", "kind_of_order_is_decided_in_this_method": false}, "notes_on_the_results": {"notes": ["The plasma frequency is 2.48 eV at 15° from c, 2.02 at 15° from the normal to the bc plane and 1.66 along b, with a root mean square of 2.08.", "The resistivity times λ is 23.5 × 10⁻¹⁶ Ω m² at 15° from c, 34.1 at 15° from the normal to the bc plane and 47.0 along b, with a harmonic mean of 32.2.", "The mean plasma frequency is 1.57 eV for the majority spin and 1.37 eV for the minority spin, which add in squares. In these sums the two spins have 0.31 and 0.39 states per eV and atom, with root-mean-square velocities of 2.98 and 2.34 × 10⁵ m/s. With one relaxation time, the current's spin polarisation is 13%, in favour of the majority spin.", "The remaining notes are on the crystal's structure and ground state.", "The magnetic order is undecided, since a rougher run with opposed spins, which are slight within the atomic spheres, ended near or below parallel spins and wasn't followed up. DFT often gives a metal weak moments that the real one lacks, so this one's may not be real."]}, "run_times": {"this_property": ["r²SCAN single point with band energies, 14 runs (12 atoms, 240 k-points, spin-polarised): from 73 s (bands at 72 k-points) to 4.7 min (bands at 320 k-points) on 16 vCPUs (AMD EPYC), summing to 30 min.", "BoltzTraP2, band interpolation and Boltzmann transport, 4 runs (12 atoms, 18 bands): from 3 s (72 irreducible k-points) to 9 s (1,294 irreducible k-points) on 4 vCPUs (Intel Xeon), summing to 25 s.", "BoltzTraP2, band interpolation and Boltzmann transport (12 atoms, 18 bands, 3,431 irreducible k-points): 30 s on 32 vCPUs (AMD EPYC).", "Together these used 8.2 vCPU-hours."]}}